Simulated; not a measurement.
{"formula": "YNiSi2", "space_group": "Cmcm", "property": "surface energy and work function", "of": {"face": "(0 0 1)", "termination": "YNiSi2, with YNiSi2 at 1.98 Å beneath it as cut"}, "method": {"name": "r²SCAN on a slab", "program": "dft", "known_error": "In our r²SCAN tests, work functions were 0.2 eV too low on average and up to 0.7 (37 faces of 16 crystals), and five elements' mean surface energies within 21% of measurement; compounds' are untested."}, "notes": ["The slab has no spin, so any moment that Ni would take up at the face is left out.", "The surface stress is rough: in our test on one face of a metal, it went from 0.8 to 1.9 N/m with the mesh and the thickness.", "The cut breaks 18.4 Y–Si (3.01 to 3.08 Å), 12.3 Y–Ni (3.05 Å), 6.1 Ni–Si (2.30 Å) and 3.1 Si–Si (2.38 Å) bonds per nm², for the two new faces together.", "The slab is bare and stoichiometric. A learned potential (PET-OMat) chose its cut and starting positions, from which r²SCAN relaxed it. A reconstruction may have been missed, and no other thickness was tried."], "structure": {"cell": {"a": 3.988, "b": 16.358, "c": 3.958}, "sites": [["Y", "4c", 0, 0.1061, 0.25], ["Ni", "4c", 0, 0.3219, 0.25], ["Si", "4c", 0, 0.4597, 0.25], ["Si", "4c", 0, 0.7498, 0.25]], "relaxed_in": "r²SCAN", "starting_structure": "a calculated one from the Materials Project", "slab": {"atoms": 24, "thickness_A": 11.9, "surface_cell": {"a": 3.99, "b": 8.42, "gamma": 76.3}}}, "values": {"surface_energy_J_per_m2": 1.47, "work_function_eV": 4.12, "tensile_surface_stress_averaged_over_directions_N_per_m": 2.5, "outer_atoms_move_out_from_slab_middle_A": {"Y": -0.03, "Ni": -0.01, "Si": 0.04}}, "ground_state": {"method": "r²SCAN", "program": "dft", "energy_above_hull_meV_per_atom": 0, "magnetic_order": "none"}, "run_times": {"this_property": ["The learned potential PET-OMat, first guess at the structure, which DFT may not use (8 atoms): 13 s on 4 vCPUs (AMD EPYC).", "The learned potential PET-OMat, screening and relaxations of candidate slabs, 3 runs (at most 112 atoms): from 18 s (1 face) to 4.2 min (14 faces) on 16 vCPUs, summing to 5.0 min.", "r²SCAN relaxation in a fixed cell (40 atoms, 28 k-points, cell with vacuum, 5 steps): 68 s on 16 vCPUs (Intel Xeon).", "r²SCAN single point (40 atoms, 60 k-points, cell with vacuum): 46 s on 16 vCPUs (AMD EPYC).", "r²SCAN single point, 3 runs (8 atoms): from 24 s (1,666 k-points) to 74 s (1,848 k-points) on 4 vCPUs, summing to 2.6 min.", "r²SCAN relaxation in a fixed cell, 2 runs (cell with vacuum, 5 steps): 29 s (24 atoms, 50 k-points) and 45 s (48 atoms, 30 k-points) on 16 vCPUs (Intel Xeon).", "r²SCAN single point, 2 runs (cell with vacuum): 44 s (24 atoms, 98 k-points) and 81 s (48 atoms, 56 k-points) on 16 vCPUs (Intel Xeon).", "Together these used 2.9 vCPU-hours.", "These runs were for 3 cuts of its faces together."]}}